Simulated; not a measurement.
{"formula": "HoZn3", "space_group": "Pnma", "property": "relaxed structure and formation energy", "method": {"name": "r²SCAN", "program": "our DFT code", "known_error": "On compounds of trivalent lanthanides with 4f in the core in our tests, it missed measured volumes by 1.5% and five formation enthalpies by 0.1 eV per atom on average. Its competing phases and elements may have used one too. Put on one zero, their energies agreed within 0.13 meV per atom in nine of ten, but about one magnetic run in fifty ended in another state."}, "notes": ["A learned potential took the relaxation's first steps, and DFT finished it. No distortion of lower symmetry was looked for, except any that an order of spins or orbitals brings, so the crystal may be unstable against one.", "The hull is built from a list of measured and predicted phases of these elements, in the same method. Most of those were relaxed by a learned potential and then loosely by DFT, which in a few left the potential's cell as it was.", "The states at the Fermi level are averaged over about 0.1 eV.", "A label such as Zn1 counts that element's sites, in the structure's order.", "The formation energy is relative to hcp Ho (taken without spin, though weak 5d moments would lower it by about 20 meV per atom) and hcp Zn.", "Ho is calculated as trivalent, with its 4f electrons held in the core, so their moment and levels are left out. Its PAW file is pslibrary's, regenerated with an added f projector that was set by agreement with VASP.", "Holding 4f in the core leaves false steps in formation energy from one lanthanide to the next. The energy above the hull mostly cancels these steps. A frozen 4f shell overstates the lanthanides' contraction. In our r²SCAN tests against measured cells, insulators' volumes were typically 2% too large with Pr or Nd and 1 to 2% too small with Dy to Tm, against 0.5% too large with Y, La or Lu."], "values": {"formation_energy_eV_per_atom": -0.412, "energy_above_hull_meV_per_atom": 0, "band_gap_eV": 0.0, "states_at_fermi_level_per_eV_per_atom": 0.41, "unenhanced_sommerfeld_coefficient_mJ_per_K2_per_mol_of_atoms": 0.96, "density_g_per_cm3": 8.47, "volume_Å3_per_atom": 17.69, "magnetic_order_without_4f_moments": "none", "dimensions_of_bonding": 3, "is_polar": false, "nearest_neighbours_Å": {"Zn–Zn": 2.54, "Ho–Zn": 2.95}, "neighbours": {"Ho": "14 Zn at 2.95 to 3.39 Å", "Zn1": "5 Zn at 2.54 to 2.76 Å and 5 Ho (2 at 2.95, 2 at 3.16 and 1 at 3.19 Å)", "Zn2": "6 Zn at 2.55 to 2.76 Å and 4 Ho (1 at 2.95, 2 at 2.96 and 1 at 3.14 Å)", "Zn3": "7 Zn at 2.54 to 3.04 Å and 5 Ho (2 at 3.06, 1 at 3.09 and 2 at 3.39 Å) [distorted cuboctahedron]"}, "shortest_distances_of_other_pairs_Å": {"Ho–Ho": 3.75}, "lowest_mixture_of_other_formulas": [{"formula": "Ho3Zn11", "space_group": "Immm", "share_of_atoms": 0.7, "formation_energy_eV_per_atom": -0.382, "structure_is_by_analogy": true}, {"formula": "HoZn2", "space_group": "Imma", "share_of_atoms": 0.3, "formation_energy_eV_per_atom": -0.455, "structure_is_from": "the Materials Project"}], "energy_above_that_mixture_meV_per_atom": -8}, "measured": ["Measured at an unlisted temperature: a = 6.697 Å, b = 4.365 Å and c = 10.099 Å (Michel and Ryba, Acta Crystallographica B 24, 1267, 1968; COD 2107171). The relaxed volume is 4.1% smaller. In the measured cell, the relaxed fractional coordinates put every atom within 0.03 Å of its measured place.", "Measured: volume 18.45 Å³/atom (diffraction)."], "structure": {"cell": {"a": 6.62, "b": 4.308, "c": 9.925}, "sites": [["Ho", "4c", 0.2198, 0.25, 0.1615], ["Zn", "4c", 0.0831, 0.25, 0.8534], ["Zn", "4c", 0.2795, 0.25, 0.4563], ["Zn", "4c", 0.4624, 0.25, 0.895]], "relaxed_in": "r²SCAN", "before_relaxation": {"source": "a measured one from the Crystallography Open Database", "space_group": "Pnma", "cell": {"a": 6.697, "b": 4.365, "c": 10.099}, "sites": [["Ho", "4c", 0.2204, 0.25, 0.163], ["Zn", "4c", 0.0823, 0.25, 0.8524], ["Zn", "4c", 0.2831, 0.25, 0.4568], ["Zn", "4c", 0.463, 0.25, 0.8966]]}}, "notes_on_the_results": {"notes": ["Only estimates put some other structures of this formula higher, so one may still be lower. They rest partly on a stored DFT result in VASP's r²SCAN, shifted by a fit to the scale of our DFT code's r²SCAN, and partly on a structure that a learned potential relaxed, and DFT didn't. The nearest are in space groups Cmcm and P6_3/mmc, and are estimated to lie about 5 and 50 meV per atom higher.", "The relaxed crystal is itself among the listed phases, one from the Materials Project, and the Materials Project or the COD lists a sample in its space group.", "No lower state came from starting with parallel or opposed spins."]}, "run_times": {"relaxation_and_ground_state": ["Our DFT code, r²SCAN single point, 3 runs (16 atoms): from 14 s (120 k-points, light settings) to 29 s (36 k-points, spin-polarised) on 4 vCPUs (AMD EPYC), summing to 57 s.", "Our DFT code, r²SCAN single point, 9 runs: from 9 s (16 atoms, 120 k-points, spin-polarised, light settings) to 24 s (32 atoms, 60 k-points, spin-polarised, light settings) on 16 vCPUs (AMD EPYC), summing to 2.2 min.", "Our DFT code, r²SCAN relaxation (16 atoms, 140 k-points, 7 steps): 20 s on 16 vCPUs (AMD EPYC).", "Our DFT code, r²SCAN single point with band energies (16 atoms, 168 k-points, bands at 174 k-points): 22 s on 16 vCPUs (AMD EPYC).", "Together these used 51 vCPU-minutes."]}}